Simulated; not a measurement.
{"formula": "LiSrAlF6", "space_group": "P-31c", "property": "relaxed structure and ground state", "method": {"name": "PBEsol", "program": "dft", "in_general": "The crystal is relaxed with density functional theory in a plane-wave PAW code, using PBEsol, a GGA functional, with spin. DFT starts from a learned potential's guess (PET-MAD or PET-OMat) where that lies near the starting structure, and from the starting structure too where the guess goes far. A few collinear magnetic orders are tried wherever a moment survives, and the relaxation keeps the starting symmetry unless such an order lowers it. All this is at 0 K, for perfectly ordered crystals, without zero-point energy, spin–orbit coupling, a Hubbard U or long-range dispersion forces."}, "structure": {"cell": {"a": 5.079, "c": 10.239}, "sites": [["Li", "2c", "1/3", "2/3", 0.25], ["Sr", "2b", 0, 0, 0], ["Al", "2d", "2/3", "1/3", 0.25], ["F", "12i", 0.0295, 0.3849, 0.6483]], "relaxed_in": "PBEsol", "starting_structure": "a calculated one from the Materials Project", "before_relaxation": {"space_group": "P-31c", "cell": {"a": 5.04, "c": 10.247}, "sites": [["Li", "2c", "1/3", "2/3", 0.25], ["Sr", "2b", 0, 0, 0], ["Al", "2d", "2/3", "1/3", 0.25], ["F", "12i", 0.0279, 0.3861, 0.649]]}}, "values": {"volume_Å3_per_atom": 12.71, "density_g_per_cm3": 3.42, "formation_energy_eV_per_atom": -3.592, "band_gap_eV": 7.43, "least_direct_gap_eV": 7.47, "magnetic_order": "none"}, "notes_on_the_results": {"notes": ["Relaxed LiSrAlF₆: space group P-31c, 18 atoms in the primitive cell, 12.71 Å³ per atom, 3.42 g/cm³", "Neighbours: Li has 6 F at 2.02 Å [LiF₆ octahedron, angles 75 to 96°]. Sr has 6 F at 2.42 Å [SrF₆ octahedron, angles 85 to 95°]. Al has 6 F at 1.82 Å [AlF₆ octahedron, angles 85 to 94°]. F has 1 Al at 1.82 Å, 1 Li at 2.02 Å and 1 Sr at 2.42 Å. The shortest Li–Al distance is 2.93 Å, Li–Sr 3.89 Å and Sr–Al 3.89 Å.", "Formation energy: −3.592 eV per atom, from bcc Li (space group Im-3m), fcc Sr (space group Fm-3m), fcc Al (space group Fm-3m) and F₂ molecules.", "Magnetism: no moments survive from a start with parallel spins.", "Band gap (PBEsol): 7.43 eV, indirect, from a point near k = (0.22, 0.22, 0.31) to Γ. The least direct gap is 7.47 eV, at Γ. Here k is in the reciprocal axes of the conventional cell."]}, "run_times": {"this_calculation": ["PBEsol single point, 2 runs (18 atoms): 20 s (256 k-points) and 22 s (48 k-points, spin-polarised) on 4 vCPUs (Intel Xeon).", "PBEsol relaxation (18 atoms, 48 k-points, 4 steps): 24 s on 4 vCPUs (Intel Xeon).", "PBEsol single point with band energies, 3 runs (18 atoms, 48 k-points): from 12 s (bands at 24 k-points) to 18 s (bands at 21 k-points) on 4 vCPUs (Intel Xeon), summing to 47 s.", "Together these used 7.5 vCPU-minutes."]}}